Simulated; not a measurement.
{"formula": "LaPO4", "space_group": "P2_1/c", "property": "an insulator's gap by GW with its levels iterated, and r²SCAN's screening held", "method": {"name": "evGW₀, starting from the crystal as relaxed in r²SCAN", "program": "VASP 6.6.1; our DFT code", "as_run": ["evGW₀, by VASP on top of our DFT code's G₀W₀, on the structure that r²SCAN relaxed in our DFT code, without spin–orbit coupling or phonons. The levels in G are iterated, while the orbitals and the screening stay r²SCAN's."], "by_quantity": ["band gap, least direct gap: evGW₀"], "in_general": "The quasiparticle levels are put back into the Green's function until they reproduce themselves, while the orbitals and the screening stay r²SCAN's. That suits s and p semiconductors, and fails where r²SCAN's bands are poor. Spin–orbit coupling and phonons are left out. On nine simple solids it missed measured gaps, with phonons' effect removed, by 0.1 eV on average and 0.4 at worst. Our DFT code calculates the first step and VASP the further cycles. Our own scripts extrapolate the first step in plane waves and k-points, add the cycles' change, and interpolate onto denser bands.", "caveats": ["r²SCAN puts the empty f levels of La among the d levels and mixes the two, which GW on fixed orbitals can't undo. Where those states form the conduction bottom, the gap can come out too wide. In our tests on eleven such crystals, a start from HSE06 gave from 0.7 eV less to 0.5 more than one from r²SCAN, and 0.2 less in the median, where in other wide gaps it gives 0.2 to 0.5 more."]}, "notes": ["evGW₀, by VASP on top of our DFT code's G₀W₀, on the structure that r²SCAN relaxed in our DFT code, without spin–orbit coupling or phonons. The levels in G are iterated, while the orbitals and the screening stay r²SCAN's.", "r²SCAN puts the empty f levels of La among the d levels and mixes the two, which GW on fixed orbitals can't undo. Where those states form the conduction bottom, the gap can come out too wide. In our tests on eleven such crystals, a start from HSE06 gave from 0.7 eV less to 0.5 more than one from r²SCAN, and 0.2 less in the median, where in other wide gaps it gives 0.2 to 0.5 more."], "structure": {"cell": {"a": 6.511, "b": 7.098, "c": 8.299, "beta": 126.42}, "sites": [["La", "4e", 0.1818, 0.16, 0.2826], ["P", "4e", 0.3078, 0.6637, 0.1953], ["O", "4e", 0.1172, 0.6694, 0.6194], ["O", "4e", 0.1959, 0.5078, 0.2507], ["O", "4e", 0.3292, 0.6074, 0.0264], ["O", "4e", 0.4187, 0.215, 0.1291]], "relaxed_in": "r²SCAN", "starting_structure": "a measured one from the Crystallography Open Database"}, "values": {"band_gap_by_evGW₀_in_eV": 9.41, "least_direct_gap_by_evGW₀_in_eV": 9.52}, "notes_on_the_results": {"notes": ["Band gap by evGW₀: 9.41 eV, indirect, from the zone-boundary point k = (0.5, 0, 0) to Γ. The least direct gap is 9.52 eV, at Γ. In r²SCAN the conduction-band bottom lies elsewhere, at a point near k = (0.32, 0, −0.37). Here k is in the reciprocal axes of the conventional cell.", "Between the two edge states r²SCAN gives a gap of 6.99 eV, one step of GW from it gives 9.08 and evGW₀ gives 9.41.", "One step keeps only the share Z of the correction, 0.79 at the top and 0.85 at the bottom, and iterating the levels restores part of the rest.", "Convergence: the first step is our DFT code's, extrapolated in its k-mesh and basis, with a remainder that is fitted to higher cutoffs in small cells. What the cycles add to it is VASP's, on 8 k-points with the screening cut off at 100 eV. The numerical error is about ±0.11 eV, its largest part from the first step's extrapolations."], "on_the_method": {"caveats": ["The numerical error is about ±0.11 eV, its largest part from the first step's extrapolations."], "uncertainty_of_the_calculation": {"band gap": "0.11 eV"}}}, "run_times": {"this_calculation": ["Our DFT code, G₀W₀@r²SCAN quasiparticle energies with their ground state, 4 runs (24 atoms): from 75 s (2 k-points, 781 bands, 100 eV screening cutoff) to 14 min (8 k-points, 781 bands, 100 eV screening cutoff) on 4 vCPUs (Intel Xeon), summing to 27 min.", "Our DFT code, G₀W₀@r²SCAN quasiparticle energies with their ground state, 2 runs (24 atoms): 12 min (20 k-points, 781 bands, 100 eV screening cutoff) and 26 min (2 k-points, 3,018 bands, 260 eV screening cutoff) on 16 vCPUs (Intel Xeon).", "Our DFT code, r²SCAN single point with band energies (24 atoms, 36 k-points, bands at 8 k-points): 21 s on 4 vCPUs (Intel Xeon)."]}}